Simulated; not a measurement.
{"formula": "C12H22Cl2MgN10O6", "space_group": "P-1", "property": "relaxed structure and formation energy", "method": {"name": "r²SCAN+rVV10", "program": "dft", "known_error": "On molecular and organic crystals with hydrogen in our tests, none with a Hubbard U, it put 14 formation energies 0.1 eV per atom below their measured enthalpies, and made volumes 5% too small, on average. Its competing phases and elements may have used any of our builds. Put on one zero, their energies agreed within 0.13 meV per atom in nine of ten, but about one magnetic run in fifty ended in another state."}, "notes": ["DFT took every step of the relaxation. No distortion of lower symmetry was looked for, except any that an order of spins or orbitals brings, so the crystal may be unstable against one.", "The hull is built from a list of measured and predicted phases of these elements, in the same method. Most of those were relaxed by a learned potential and then loosely by DFT, which in a few left the potential's cell as it was.", "The formation energy leaves out zero-point energy, which matters with so much hydrogen, and in our tests those of compounds rich in N–H bonds lay 0.06 to 0.19 eV per atom below their measured enthalpies.", "The cohesive energy is relative to free atoms, and not to free molecules.", "An organic compound can lie far above the hull and still keep, since its bonds change only over high barriers.", "The groups are judged by their atoms' distances, and leave out bonds to metals.", "A label such as C1 counts that element's sites, in the structure's order.", "The formation energy is relative to hcp Mg, graphite, O₂ molecules, N₂ molecules, H₂ molecules and Cl₂ molecules.", "Our list of phases has no other structure of this formula, so none was compared.", "In a crystal of molecules, the gap in r²SCAN+rVV10 was typically 35 to 45% narrower than by G₀W₀ in our tests."], "caution": "Some of these results are doubtful; see the notes after them.", "structure": {"cell": {"a": 7.041, "b": 8.486, "c": 9.365, "alpha": 92.97, "beta": 90.9, "gamma": 110.11}, "sites": [["Mg", "1a", 0, 0, 0], ["C", "2i", 0.188, 0.47, 0.3179], ["C", "2i", 0.2314, 0.5002, 0.4631], ["C", "2i", 0.3392, 0.0893, 0.5339], ["C", "2i", 0.3869, 0.6442, 0.5131], ["C", "2i", 0.4523, 0.72, 0.2718], ["C", "2i", 0.5, 0.2429, 0.5831], ["O", "2i", 0.0626, 0.1883, 0.8596], ["O", "2i", 0.2126, 0.9208, 0.9004], ["O", "2i", 0.2313, 0.1661, 0.1363], ["N", "2i", 0.108, 0.8498, 0.533], ["N", "2i", 0.1261, 0.8987, 0.4019], ["N", "2i", 0.2411, 0.967, 0.6182], ["N", "2i", 0.2708, 0.049, 0.3984], ["N", "2i", 0.3, 0.5802, 0.228], ["H", "2i", 0.004, 0.1722, 0.7606], ["H", "2i", 0.0691, 0.3609, 0.2707], ["H", "2i", 0.1306, 0.3087, 0.8802], ["H", "2i", 0.1416, 0.4105, 0.5347], ["H", "2i", 0.2288, 0.9362, 0.796], ["H", "2i", 0.2335, 0.8153, 0.9164], ["H", "2i", 0.258, 0.1318, 0.232], ["H", "2i", 0.2737, 0.5581, 0.1176], ["H", "2i", 0.3642, 0.2276, 0.1017], ["H", "2i", 0.4191, 0.6698, 0.6273], ["H", "2i", 0.468, 0.2011, 0.811], ["Cl", "2i", 0.2992, 0.5796, 0.8988]], "relaxed_in": "r²SCAN+rVV10", "before_relaxation": {"source": "a measured one from the Crystallography Open Database", "space_group": "P-1", "cell": {"a": 7.435, "b": 8.423, "c": 9.582, "alpha": 94.06, "beta": 90.71, "gamma": 110.67}, "sites": [["Mg", "1a", 0, 0, 0], ["C", "2i", 0.2092, 0.4799, 0.3123], ["C", "2i", 0.2407, 0.5069, 0.4531], ["C", "2i", 0.3333, 0.0845, 0.5238], ["C", "2i", 0.3903, 0.649, 0.5093], ["C", "2i", 0.4711, 0.7296, 0.2791], ["C", "2i", 0.4917, 0.2372, 0.5788], ["O", "2i", 0.0599, 0.1939, 0.8698], ["O", "2i", 0.1562, 0.8929, 0.8748], ["O", "2i", 0.2487, 0.1438, 0.1209], ["N", "2i", 0.1006, 0.848, 0.5127], ["N", "2i", 0.131, 0.8976, 0.3861], ["N", "2i", 0.2278, 0.9635, 0.6024], ["N", "2i", 0.2776, 0.0479, 0.3889], ["N", "2i", 0.324, 0.5914, 0.229], ["H", "2i", 0.0113, 0.1775, 0.7869], ["H", "2i", 0.1088, 0.3849, 0.2736], ["H", "2i", 0.1228, 0.2998, 0.8859], ["H", "2i", 0.1621, 0.4303, 0.5117], ["H", "2i", 0.1824, 0.9149, 0.7906], ["H", "2i", 0.1934, 0.8113, 0.8914], ["H", "2i", 0.2766, 0.1238, 0.2025], ["H", "2i", 0.3022, 0.5732, 0.1398], ["H", "2i", 0.3531, 0.2163, 0.0961], ["H", "2i", 0.4121, 0.6685, 0.6058], ["H", "2i", 0.452, 0.1969, 0.7821], ["Cl", "2i", 0.3112, 0.5896, 0.9065]]}}, "values": {"formation_energy_eV_per_atom": -0.455, "energy_above_hull_meV_per_atom": 200, "cohesive_energy_eV_per_atom": 4.48, "band_gap_eV": 3.17, "gap_is_direct": false, "least_direct_gap_eV": 3.25, "density_g_per_cm3": 1.58, "volume_Å3_per_atom": 9.89, "magnetic_order": "none", "covalent_groups_of_non_metals_per_formula_unit": {"C6H5N5": 2, "H2O": 6}, "dimensions_of_bonding": 0, "is_polar": false, "nearest_neighbours_Å": {"O–H": 0.97, "N–H": 1.04, "C–H": 1.08, "N–N": 1.31, "C–N": 1.33, "C–C": 1.38, "Mg–O": 2.06, "H–Cl": 2.07}, "neighbours": {"Mg": "6 O (4 at 2.06 and 2 at 2.11 Å) [MgO₆ octahedron]", "C1 and C5": "1 H at 1.08 Å, 1 N at 1.34 Å and 1 C at 1.38 to 1.39 Å (N–C–C 119 to 120°)", "C2 and C4": "1 H at 1.08 Å and 2 C at 1.38 to 1.40 Å (C–C–C 120°)", "C3": "2 N at 1.33 and 1.34 Å and 1 C at 1.45 Å", "C6": "3 C (1 at 1.39, 1 at 1.40 and 1 at 1.45 Å)", "O1, O2 and O3": "2 H at 0.97 to 1.00 Å (105 to 107° apart) and 1 Mg at 2.06 to 2.11 Å", "N1 and N2": "2 N at 1.31 to 1.33 Å (109 to 110° apart)", "N3 and N4": "1 N at 1.33 Å and 1 C at 1.33 to 1.34 Å (N–N–C 105 to 106°)", "N5": "1 H at 1.04 Å and 2 C at 1.34 Å (C–N–C 123°)", "H1 and H5": "1 O at 0.99 to 1.00 Å, facing 1 N at 1.70 to 1.73 Å (O–H···N 168 to 176°)", "H2, H4, H10 and H11": "1 C at 1.08 Å", "H3 and H6": "1 O at 0.97 to 0.98 Å, facing 1 Cl at 2.19 to 2.20 Å (O–H···Cl 166 to 173°)", "H7": "1 O at 0.99 Å, facing 1 N at 1.76 Å (O–H···N 172°)", "H8": "1 N at 1.04 Å, facing 1 Cl at 2.07 Å (N–H···Cl 163°)", "H9": "1 O at 0.97 Å, facing 1 Cl at 2.37 Å (O–H···Cl 160°)", "Cl": "1 H at 2.07 Å"}, "lowest_mixture_of_other_formulas": [{"formula": "NH4CH2O2N", "space_group": "Ibam", "share_of_atoms": 0.311, "formation_energy_eV_per_atom": -0.731, "structure_is_from": "the Materials Project"}, {"formula": "C3H6N6", "space_group": "P2_1/c", "share_of_atoms": 0.236, "formation_energy_eV_per_atom": -0.23}, {"formula": "NH4Cl", "space_group": "P-43m", "share_of_atoms": 0.226, "formation_energy_eV_per_atom": -0.706, "structure_is_from": "the Materials Project"}, {"formula": "C", "share_of_atoms": 0.132}, {"formula": "MgCO3", "space_group": "R-3c", "share_of_atoms": 0.094, "formation_energy_eV_per_atom": -2.26, "structure_is_from": "the Materials Project"}], "energy_above_that_mixture_meV_per_atom": 200}, "measured": ["Measured at 298 K: a = 7.435 Å, b = 8.423 Å, c = 9.582 Å, α = 94.06°, β = 90.71° and γ = 110.67° (Dai and Chen, Acta Crystallographica E, 2011; COD 2228994). The relaxed volume is 6.3% smaller. In the measured cell, the relaxed fractional coordinates put the farthest atom 0.46 Å from its measured place."], "notes_on_the_results": {"notes": ["The crystal's relaxation moved far from the starting structure.", "Its volume ends 6% smaller than in the measured structure from which it began. The calculation leaves out thermal and zero-point expansion.", "The strongest bonds, judged by their lengths, form separate MgO₆H₁₂ and C₆H₅N₅ groups and single Cl atoms, and the shortest contact between those is N–H at 1.70 Å. Between atoms other than H it is O–N at 2.69 Å.", "Started from a learned potential's guess instead, DFT ends with 40 of the 53 atoms over 0.15 Å from the places that are given, by up to 0.51 Å for H, in a cell that is strained by up to 5%. That is 16 meV higher for all 53 atoms together.", "No moments survive from a start with parallel spins.", "The band gap is indirect, from the zone-boundary point k = (0.5, 0, 0) to the zone-boundary point k = (0, 0.5, −0.5). The least direct gap lies at the zone-boundary point k = (0.5, −0.5, 0.5). Here k is in the reciprocal axes of the conventional cell."]}, "run_times": {"relaxation_and_ground_state": ["The learned potential PET-MAD, first guess at the structure, which DFT may not use (53 atoms): 37 s on 4 vCPUs (AMD EPYC).", "r²SCAN+rVV10 single point, 2 runs (53 atoms, spin-polarised): 11 s (18 k-points) and 11 s (3×3×3 k-mesh) on 16 vCPUs (AMD EPYC).", "r²SCAN+rVV10 relaxation, 6 runs (53 atoms): from 14 s (12 k-points, 6 steps) to 39 s (18 k-points, 18 steps) on 16 vCPUs (AMD EPYC), summing to 2.1 min.", "r²SCAN+rVV10 single point with band energies, 3 runs (53 atoms, 24 k-points): from 13 s (bands at 15 k-points) to 23 s (bands at 107 k-points) on 16 vCPUs (AMD EPYC), summing to 51 s.", "Together these used 55 vCPU-minutes."]}}